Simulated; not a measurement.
{"formula": "C4H9NO2", "space_group": "C2/c", "property": "electric field gradients and quadrupole couplings", "method": {"name": "r²SCAN+rVV10", "program": "dft", "known_error": "In our tests on 74 crystals, 83 quadrupole couplings of various elements lay typically 10% from the measured ones, and within 25% four times in five, though small ones can be far off."}, "notes": ["The gradients are for atoms at rest. Vzz is the tensor's principal value of largest size. A coupling is the size of eQVzz/h, for the isotope's tabulated quadrupole moment Q (Stone, IAEA, INDC(NDS)-0833, 2021). A site's number counts its element's sites in the structure's order.", "Our tests had no ²H, and no ¹⁴N in a molecule. Where water or a CH₃, NH₃ or NH₄ group turns, a measured coupling is an average, and can be far smaller.", "The remaining notes are on the crystal's structure and ground state.", "In a crystal of molecules, the gap in r²SCAN+rVV10 was typically 35 to 45% narrower than by G₀W₀ in our tests."], "structure": {"cell": {"a": 10.237, "b": 8.937, "c": 11.264, "beta": 93.02}, "sites": [["C", "8f", 0.1404, 0.172, 0.3825], ["C", "8f", 0.144, 0.4645, 0.6306], ["C", "8f", 0.1817, 0.0211, 0.2019], ["C", "8f", 0.2095, 0.0336, 0.3373], ["H", "8f", 0.0361, 0.1699, 0.3562], ["H", "8f", 0.0516, 0.1024, 0.8759], ["H", "8f", 0.1001, 0.3666, 0.67], ["H", "8f", 0.0969, 0.4346, 0.1629], ["H", "8f", 0.1268, 0.4591, 0.5341], ["H", "8f", 0.1504, 0.1761, 0.4793], ["H", "8f", 0.1727, 0.0993, 0.986], ["H", "8f", 0.1844, 0.2715, 0.3461], ["H", "8f", 0.1906, 0.199, 0.8616], ["O", "8f", 0.1153, 0.0878, 0.6637], ["O", "8f", 0.2261, 0.1239, 0.1387], ["N", "8f", 0.1519, 0.101, 0.8942]], "relaxed_in": "r²SCAN+rVV10", "starting_structure": "a measured one from the Crystallography Open Database"}, "values": {"sites": {"C1": {"Vzz_1e21_V_per_m2": 1.22, "asymmetry": 0.41}, "C2": {"Vzz_1e21_V_per_m2": 1.05, "asymmetry": 0.5}, "C3": {"Vzz_1e21_V_per_m2": 3.85, "asymmetry": 0.26}, "C4": {"Vzz_1e21_V_per_m2": 3.4, "asymmetry": 0.08}, "H1": {"Vzz_1e21_V_per_m2": 2.77, "asymmetry": 0.04, "isotope": "2H", "quadrupole_coupling_size_MHz": 0.192, "highest_NQR_line_MHz": 0.146}, "H2": {"Vzz_1e21_V_per_m2": 2.57, "asymmetry": 0.07, "isotope": "2H", "quadrupole_coupling_size_MHz": 0.177, "highest_NQR_line_MHz": 0.136}, "H3": {"Vzz_1e21_V_per_m2": 2.78, "asymmetry": 0.03, "isotope": "2H", "quadrupole_coupling_size_MHz": 0.192, "highest_NQR_line_MHz": 0.146}, "H4": {"Vzz_1e21_V_per_m2": 2.77, "asymmetry": 0.04, "isotope": "2H", "quadrupole_coupling_size_MHz": 0.192, "highest_NQR_line_MHz": 0.146}, "H5": {"Vzz_1e21_V_per_m2": 2.76, "asymmetry": 0.04, "isotope": "2H", "quadrupole_coupling_size_MHz": 0.191, "highest_NQR_line_MHz": 0.145}, "H6": {"Vzz_1e21_V_per_m2": 2.67, "asymmetry": 0.04, "isotope": "2H", "quadrupole_coupling_size_MHz": 0.185, "highest_NQR_line_MHz": 0.141}, "H7": {"Vzz_1e21_V_per_m2": 2.3, "asymmetry": 0.04, "isotope": "2H", "quadrupole_coupling_size_MHz": 0.159, "highest_NQR_line_MHz": 0.121}, "H8": {"Vzz_1e21_V_per_m2": 2.84, "asymmetry": 0.03, "isotope": "2H", "quadrupole_coupling_size_MHz": 0.196, "highest_NQR_line_MHz": 0.149}, "H9": {"Vzz_1e21_V_per_m2": 2.57, "asymmetry": 0.05, "isotope": "2H", "quadrupole_coupling_size_MHz": 0.178, "highest_NQR_line_MHz": 0.136}, "O1": {"Vzz_1e21_V_per_m2": -14.1, "asymmetry": 0.37, "isotope": "17O", "quadrupole_coupling_size_MHz": 8.72, "highest_NQR_line_MHz": 2.55}, "O2": {"Vzz_1e21_V_per_m2": -11.8, "asymmetry": 0.67, "isotope": "17O", "quadrupole_coupling_size_MHz": 7.3, "highest_NQR_line_MHz": 2.04}, "N": {"Vzz_1e21_V_per_m2": 2.32, "asymmetry": 0.08, "Vzz_axis": "towards a neighbouring C", "isotope": "14N", "quadrupole_coupling_size_MHz": 1.15, "highest_NQR_line_MHz": 0.882}}}, "ground_state": {"method": "r²SCAN+rVV10", "program": "dft", "energy_above_hull_meV_per_atom": 68, "magnetic_order": "none"}, "notes_on_the_results": {"notes": ["Among the atoms of N, Vzz lies along 2 different directions.", "By Löwdin's projections, N's p orbital along the axis of Vzz holds 1.27 electrons, and the two across it 1.42 each on average. These counts move charge from anions to cations, so they compare only between sites with like neighbours, and to about 0.03 electron. In our tests an imbalance of under 0.2 electron followed the gradient poorly."]}, "run_times": {"this_property": ["r²SCAN+rVV10 single point with electric field gradients (64 atoms, 96 k-points): 20 s on 16 vCPUs (Intel Xeon).", "r²SCAN+rVV10 single point (64 atoms, 96 k-points): 13 s on 16 vCPUs (AMD EPYC).", "Together these used 8.8 vCPU-minutes."]}}